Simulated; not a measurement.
{"material": "HfO2 with Y on 6.25% of the cation sites and Nb on 6.25% of the cation sites, as a (001) film at +2% biaxial strain", "series": ["Fluorite oxides with 2 Y on cation sites and 2 Nb on cation sites, in a cell of 32 formula units, as a (001) film at +2% strain: the host changes", "HfO2 with 2 Y on cation sites and 2 Nb on cation sites, in a cell of 32 formula units, as a (001) film: the strain changes", "HfO2 with 2 X on cation sites and 2 Nb on cation sites, in a cell of 32 formula units, as a (001) film at +2% strain: the element X changes"], "method": "Plane-wave PAW DFT in our DFT code, with static nuclei, in a neutral periodic cell of 32 formula units, Hf28Y2Nb2O64. Structures were searched with the learned potential PET-MAD, which also proposed the steps, and relaxed on r²SCAN+rVV10's forces at the k-point (¼, ¼, ¼). Values in r²SCAN, PBEsol and LDA are each relaxed again in that functional, on its own lattice, and HSE06's are single points on the r²SCAN+rVV10 structures. Energies, gaps and charges are taken on four k-points that include Γ, after a search for lower electronic states, which also tries spin in the main method, and in the others if the gap is narrow. A gap is between the last filled and the first empty level there, a defect's included. The smooth cutoff is centred at 570 eV, or 510 eV in HSE06. The film is a bulk cell with no surfaces, whose plane is held at this strain from the same composition's stress-free polar phase (positive is tensile). It can stretch and shear out of that plane. The polar phase's long axis is a, its polar and spacer layers alternate along b, and its polar axis is c. Space groups are those of the pure oxides. The starting state was tested for a plateau by relaxing its atoms further, towards 0.001 eV/Å, and then its cell if they moved, and any fall of over 0.5 meV per formula unit was kept. The reversed states and any minimum on a route weren't tested so. The cations are in one fixed quasi-random arrangement. Coordinations are Hoppe's effective ones, with their weighted bond lengths. The dopants' and vacancies' sites aren't searched again in the reversed state, so it can differ in energy. Uniform reversal is a climbing elastic band on which the rows of anions along c are held in step, as is the ions' net shift along a and b. The atoms are otherwise free. A barrier is its top over the starting state. That top wasn't tested for a second unstable direction, so a lower way may lie beside it. The polarisation is half the charge that a reversal moves along c, by Berry phases. Those phases, and the images' and the reversed state's energies, are at (¼, ¼, ¼). The steepest slope is the field along c at which the band's own path would run downhill throughout. Nothing is relaxed in a field, so it only estimates the intrinsic coercive field. Real films switch by nuclei and moving walls, at lower fields. The free path holds no atoms, and its barrier depends on the cell's size. It was searched with PET-MAD, on which its way between the saddles rests. The other methods have only the saddle that is highest in the main one.", "known_errors": ["The checks against measurements give mean differences, for r²SCAN+rVV10 unless another method is named. Our marks were set beforehand. A value's is in brackets, and changes between compositions or stresses have to be within 50% of their size, with 80% going the right way.", "The polarisation by the tetragonal route, against spontaneous ones inferred from Y-doped HfO2 films: 12% off on 3 values (mark 20%). This met our marks.", "That polarisation, against √3 times the remanent one of (111) HfO2 films with Ce, Y or Zr: 2.1 times as large on 5 values (mark 20%); the changes are 46% off; 2 of 2 go the right way. This missed our marks. A remanent value counts only the part of a film that is polar and switches.", "The steepest slope of a uniform reversal's energy against its polarisation, on the route where it's least, against the coercive fields along c of (111) HfO2 films with Ce, Y or Zr: 7.7 times as large on 5 values (mark 50%). This missed our marks. Films switch by nuclei and moving walls.", "Barriers have no measured values. Other dopants weren't checked, nor the effects of vacancies or strain.", "VASP's r²SCAN+rVV10 differs by 4% on 22 barriers (of 74 meV per formula unit on average).", "In undoped crystals, on 24 barriers (of 106 meV per formula unit on average), the differences from the RPA are 5% for r²SCAN+rVV10, 7% for r²SCAN, 5% for PBEsol, 9% for LDA and 12% for HSE06.", "The free path is searched twice, the second time harder, and the lower sound one is kept. ", "Our DFT code warns that the Berry phases' mesh is coarse, but 2×2×4 k-points changed 15 polarisations by 0.3% at most.", "Another quasi-random arrangement of the dopants changed 48 uniform barriers by 11% on average, and 37 meV per formula unit at most."], "doubts": ["Some of these results are doubtful; see the notes after them."], "starting_state": {"r²SCAN+rVV10": {"a_b_c_A": [5.345, 5.131, 5.0], "angles_deg": [89.7, 90.0, 90.0], "volume_per_cation_site_A3": 34.28, "by_element": {"Y": {"coordination": 6.7, "bond_A": 2.277, "bader_charge_e": 2.26}, "Hf": {"coordination": 6.6, "bond_A": 2.142, "bader_charge_e": 2.73}, "Nb": {"coordination": 6.1, "bond_A": 2.04, "bader_charge_e": 2.87}, "O": {"coordination": 3.3, "bond_A": 2.139, "bader_charge_e": -1.36}}, "mean_anion_shifts_from_fluorite_A": {"tetragonal_along_a": 0.377, "polar_along_c": 0.26, "antipolar_along_c": 0.265}, "mean_stress_in_the_plane_GPa": 8.2}, "gap_eV": {"r²SCAN+rVV10": 3.56, "HSE06": 4.67}}, "uniform_reversal": {"by the tetragonal structure": {"motion": "The threefold oxygens go back through their fluorite sites, and the same layers end polar.", "barrier_meV_per_formula_unit": null, "polarisation_uC_per_cm2": {"r²SCAN+rVV10": 45.6, "r²SCAN": 42.1, "PBEsol": 46.1, "LDA": 50.1}, "reversed_state's_energy_meV_per_formula_unit": {"r²SCAN+rVV10": -2.9, "r²SCAN": -2.9, "PBEsol": -2.7, "LDA": -2.8}, "no_field": "The r²SCAN+rVV10 band left this route.", "r²SCAN+rVV10": {"tetragonal_minimum": "none, so the band may pass by other structures", "note": "A structure on the way lies below both polar states, so they're only metastable against it.", "anions'_mean_travel_against_the_cations_A": 0.521, "effective_charge_of_an_anion_over_that_travel_e": -1.87, "images": {"charge_switched_uC_per_cm2": [0.0, 6.0, 12.3, 18.0, 27.1, 36.4, 45.4, 44.9, 45.1, 45.0, 44.7, 45.4, 46.3, 47.0, 46.3, 54.7, 64.3, 73.4, 78.8, 85.0, 91.3], "energy_meV_per_formula_unit": [0.0, 8.0, 12.6, 5.2, 2.9, -26.0, -43.5, -7.1, 23.4, 34.9, 36.8, 34.2, 15.7, -26.6, -60.6, -27.0, 1.3, 0.3, 8.2, 5.8, -2.9], "largest_force_left_eV_per_A": 0.08}}, "top": {"r²SCAN+rVV10": {"a_b_c_A": [5.345, 5.131, 5.035], "angles_deg": [90.3, 94.8, 90.0], "volume_per_cation_site_A3": 34.4, "by_element": {"Y": {"coordination": 7.4, "bond_A": 2.311, "bader_charge_e": 2.27}, "Hf": {"coordination": 6.1, "bond_A": 2.118, "bader_charge_e": 2.73}, "Nb": {"coordination": 4.6, "bond_A": 1.944, "bader_charge_e": 2.85}, "O": {"coordination": 3.0, "bond_A": 2.115, "bader_charge_e": -1.35}}, "mean_anion_shifts_from_fluorite_A": {"tetragonal_along_a": 0.343, "polar_along_c": 0.005, "antipolar_along_c": -0.013}, "mean_stress_in_the_plane_GPa": 4.0}, "gap_eV": {"r²SCAN+rVV10": 3.73, "HSE06": 4.84}}}, "with the layers changing roles": {"motion": "The spacer layers turn polar as the polar ones turn into spacers. Halfway is the Pbcn structure, or the tetragonal one where the antipolar shift vanishes.", "barrier_meV_per_formula_unit": {"r²SCAN+rVV10": 12.9, "r²SCAN": 6.0, "PBEsol": 11.3, "LDA": 22.4, "HSE06": 5.5}, "HSE06_along_the_band": {"about": "The r²SCAN+rVV10 top is image 2, where the start is 0. HSE06 was run on each inner image whose r²SCAN+rVV10 energy over the start is positive and exceeds 80% of HSE06's at that top, and its highest counts as its top. Its own path wasn't relaxed.", "energy_by_image_meV_per_formula_unit": {"1": 2.1, "2": 3.5, "3": -2.3, "4": -7.5, "14": -5.0, "15": 5.5, "16": 1.7}}, "polarisation_uC_per_cm2": {"r²SCAN+rVV10": 45.7, "r²SCAN": 42.1, "PBEsol": 46.1, "LDA": 50.2}, "steepest_slope_as_a_field_there_and_back_MV_per_cm": {"r²SCAN+rVV10": [23.6, 34.9], "r²SCAN": [24.4, 34.0], "PBEsol": [25.0, 37.8]}, "reversed_state's_energy_meV_per_formula_unit": {"r²SCAN+rVV10": -1.6, "r²SCAN": -1.6, "PBEsol": -1.5, "LDA": -1.5}, "no_field": "In LDA the band takes another way, or is too irregular for one.", "antipolar_shift_near_halfway_A": {"r²SCAN+rVV10": 0.29, "r²SCAN": 0.29, "PBEsol": 0.29, "LDA": 0.28}, "r²SCAN+rVV10": {"note": "A structure on the way lies below both polar states, so they're only metastable against it.", "anions'_mean_travel_against_the_cations_A": 0.521, "effective_charge_of_an_anion_over_that_travel_e": -1.87, "images": {"charge_switched_uC_per_cm2": [0.0, 6.2, 11.0, 15.7, 21.5, 28.3, 34.5, 40.4, 42.6, 46.2, 52.1, 58.3, 65.0, 70.2, 74.7, 80.8, 86.4, 91.3], "energy_meV_per_formula_unit": [0.0, 7.7, 13.0, 9.0, 5.8, 1.6, -17.7, -49.8, -68.2, -54.6, -29.1, -15.9, -16.6, -13.6, 3.0, 11.7, 4.7, -1.6], "largest_force_left_eV_per_A": 0.04}}, "top": {"r²SCAN+rVV10": {"a_b_c_A": [5.345, 5.131, 5.042], "angles_deg": [89.7, 92.3, 90.0], "volume_per_cation_site_A3": 34.54, "by_element": {"Y": {"coordination": 6.8, "bond_A": 2.271, "bader_charge_e": 2.26}, "Hf": {"coordination": 6.3, "bond_A": 2.122, "bader_charge_e": 2.73}, "Nb": {"coordination": 5.4, "bond_A": 1.997, "bader_charge_e": 2.87}, "O": {"coordination": 3.1, "bond_A": 2.12, "bader_charge_e": -1.36}}, "mean_anion_shifts_from_fluorite_A": {"tetragonal_along_a": 0.401, "polar_along_c": 0.201, "antipolar_along_c": 0.263}, "mean_stress_in_the_plane_GPa": 4.8}, "gap_eV": {"r²SCAN+rVV10": 3.65, "HSE06": 4.76}}}, "across the cation planes": {"motion": "The threefold oxygens go on through a plane of cations, by the Pbcm structure. That moves charge the opposite way to the other two routes.", "barrier_meV_per_formula_unit": {"r²SCAN+rVV10": 163.4, "r²SCAN": 184.3, "PBEsol": 164.6, "LDA": 152.2, "HSE06": 200.7}, "polarisation_uC_per_cm2": {"r²SCAN+rVV10": 71.1, "r²SCAN": 74.0, "PBEsol": 70.8, "LDA": 68.8}, "steepest_slope_as_a_field_there_and_back_MV_per_cm": {"r²SCAN+rVV10": [16.4, 16.4], "r²SCAN": [17.6, 17.5], "PBEsol": [16.8, 16.8], "LDA": [16.4, 16.5]}, "reversed_state's_energy_meV_per_formula_unit": {"r²SCAN+rVV10": 1.2, "r²SCAN": 1.4, "PBEsol": 1.0, "LDA": 0.8}, "r²SCAN+rVV10": {"anions'_mean_travel_against_the_cations_A": 0.728, "effective_charge_of_an_anion_over_that_travel_e": -2.09, "images": {"charge_switched_uC_per_cm2": [0.0, 8.8, 20.1, 34.9, 52.2, 71.1, 89.9, 107.2, 121.9, 133.4, 142.3], "energy_meV_per_formula_unit": [0.0, 10.6, 44.5, 95.8, 143.7, 163.2, 144.0, 97.2, 46.1, 11.9, 1.2], "largest_force_left_eV_per_A": 0.04}}, "top": {"r²SCAN+rVV10": {"a_b_c_A": [5.345, 5.131, 4.829], "angles_deg": [90.3, 89.9, 90.0], "volume_per_cation_site_A3": 33.11, "by_element": {"Y": {"coordination": 6.9, "bond_A": 2.297, "bader_charge_e": 2.24}, "Hf": {"coordination": 6.4, "bond_A": 2.147, "bader_charge_e": 2.72}, "Nb": {"coordination": 5.8, "bond_A": 2.017, "bader_charge_e": 2.86}, "O": {"coordination": 3.1, "bond_A": 2.133, "bader_charge_e": -1.35}}, "mean_anion_shifts_from_fluorite_A": {"tetragonal_along_a": 0.37, "polar_along_c": 0.603, "antipolar_along_c": 0.603}, "mean_stress_in_the_plane_GPa": 9.5}, "gap_eV": {"r²SCAN+rVV10": 3.33, "HSE06": 4.44}}}}, "easiest_uniform_route": {"r²SCAN+rVV10": "with the layers changing roles", "r²SCAN": "with the layers changing roles", "PBEsol": "with the layers changing roles", "LDA": "with the layers changing roles", "HSE06": "with the layers changing roles"}, "lowest_free_path_found": {"search": "PET-MAD relaxed 14 paths, towards 3 reversed states. The one that was kept, by its r²SCAN+rVV10 top, began as the route with the layers changing roles, taken as a moving front. It has 2 high summits in PET-MAD, of which r²SCAN+rVV10 refined 2.", "barrier_meV_per_formula_unit": {"r²SCAN+rVV10": 11.5, "r²SCAN": 3.8, "PBEsol": 9.9, "LDA": 20.7, "HSE06": 2.2}, "note": "Its rows of oxygen are in step at its top, as at a saddle of uniform reversal, though a single atom can lead the motion there.", "PET-MAD": {"deepest_well_on_the_way_under_both_polar_states_meV_per_formula_unit": 78}, "r²SCAN+rVV10": {"barrier_eV_per_cell": 0.37, "rows_of_oxygen_at_the_top": {"under a fifth of the way": 16, "on their way": 0, "over four fifths of the way": 0}}, "top": {"r²SCAN+rVV10": {"a_b_c_A": [5.345, 5.131, 5.042], "angles_deg": [89.7, 92.2, 90.0], "volume_per_cation_site_A3": 34.54, "by_element": {"Y": {"coordination": 6.8, "bond_A": 2.274, "bader_charge_e": 2.26}, "Hf": {"coordination": 6.3, "bond_A": 2.123, "bader_charge_e": 2.73}, "Nb": {"coordination": 5.5, "bond_A": 1.999, "bader_charge_e": 2.87}, "O": {"coordination": 3.2, "bond_A": 2.121, "bader_charge_e": -1.36}}, "mean_anion_shifts_from_fluorite_A": {"tetragonal_along_a": 0.402, "polar_along_c": 0.202, "antipolar_along_c": 0.267}, "mean_stress_in_the_plane_GPa": 4.9}, "gap_eV": {"r²SCAN+rVV10": 3.66, "HSE06": 4.78}}}, "changes": {"from": "HfO2 with Y on 6.25% of the cation sites and Nb on 6.25% of the cation sites, as a (001) film at 0% biaxial strain", "the barrier to uniform reversal with the layers changing roles, in meV per formula unit": "Not compared, as the two cases' bands pass by different structures halfway.", "the barrier to uniform reversal across the cation planes, in meV per formula unit": {"r²SCAN+rVV10": 4.9, "r²SCAN": 12.2, "PBEsol": 4.1, "LDA": -5.2, "HSE06": 13.0, "methods_agree_on_the_sign": "no"}, "the barrier on the lowest free path found, in meV per formula unit": {"r²SCAN+rVV10": -27.6, "r²SCAN": -36.9, "PBEsol": -27.9, "LDA": -18.3, "HSE06": -40.6, "methods_agree_on_the_sign": "yes", "note": "The two paths lead to different reversed states, by different routes, which the methods can rank differently. The two paths differ in kind, as only one has its rows in step at its top."}, "the polarisation that reverses by the tetragonal structure, in μC/cm²": {"r²SCAN+rVV10": -8.0, "r²SCAN": -9.3, "PBEsol": -7.8, "LDA": -6.3, "methods_agree_on_the_sign": "yes"}, "the polarisation that reverses across the cation planes, in μC/cm²": {"r²SCAN+rVV10": 3.2, "r²SCAN": 4.6, "PBEsol": 3.1, "LDA": 1.5, "methods_agree_on_the_sign": "yes"}}, "r²SCAN+rVV10_structure_at_the_top_with_the_layers_changing_roles": {"cell_A": [[10.69, 0.0, 0.0], [0.0, 10.262, 0.0], [-0.4, 0.046, 10.076]], "fractional_positions": {"Y": "0.0110 0.0090 0.9983; 0.5107 0.5040 0.4981", "Hf": "0.0218 0.0123 0.5057; 0.9813 0.2428 0.2521; 0.9857 0.2564 0.7628; 0.0199 0.5123 0.0045; 0.0105 0.5103 0.4981; 0.9817 0.7588 0.2673; 0.9792 0.7424 0.7505; 0.2312 0.0082 0.2492; 0.2347 0.9938 0.7613; 0.2606 0.2388 0.9941; 0.2730 0.2331 0.5018; 0.2309 0.5078 0.7532; 0.2756 0.7385 0.0051; 0.2609 0.7423 0.4982; 0.5136 0.0117 0.9970; 0.5204 0.0102 0.5011; 0.4847 0.2409 0.2509; 0.4813 0.2548 0.7634; 0.5209 0.5123 0.0047; 0.4882 0.7599 0.2628; 0.7331 0.0123 0.2492; 0.7393 0.9938 0.7666; 0.7630 0.2444 0.9989; 0.7729 0.2358 0.5072; 0.7329 0.4946 0.2631; 0.7325 0.5060 0.7503; 0.7736 0.7400 0.0052; 0.7605 0.7400 0.4970", "Nb": "0.2311 0.4913 0.2634; 0.4833 0.7427 0.7494", "O": "0.1390 0.1503 0.1281; 0.1138 0.1440 0.3758; 0.1640 0.1193 0.6188; 0.1195 0.1469 0.8673; 0.0649 0.4095 0.1844; 0.1766 0.4050 0.4247; 0.0677 0.4063 0.6700; 0.1731 0.4034 0.9192; 0.1742 0.6123 0.1236; 0.1069 0.6381 0.3720; 0.1384 0.6390 0.6226; 0.1100 0.6434 0.8772; 0.0721 0.9032 0.1828; 0.1751 0.9019 0.4224; 0.0661 0.9021 0.6788; 0.1834 0.8979 0.9276; 0.3851 0.1163 0.1216; 0.3643 0.0963 0.3754; 0.4136 0.1267 0.6200; 0.3618 0.1083 0.8724; 0.3103 0.3573 0.1724; 0.4170 0.3344 0.4117; 0.3173 0.3511 0.6730; 0.4239 0.3456 0.9339; 0.4224 0.6361 0.1200; 0.3467 0.6096 0.3659; 0.3882 0.6212 0.6335; 0.3621 0.6056 0.8779; 0.3201 0.8516 0.1734; 0.4261 0.8411 0.4335; 0.3186 0.8440 0.6723; 0.4296 0.8450 0.9105; 0.6340 0.1443 0.1216; 0.6117 0.1402 0.3733; 0.6646 0.1114 0.6188; 0.6087 0.1392 0.8714; 0.5625 0.4043 0.1788; 0.6802 0.3936 0.4261; 0.5729 0.3995 0.6822; 0.6750 0.4061 0.9229; 0.6683 0.6172 0.1149; 0.6155 0.6437 0.3671; 0.6384 0.6454 0.6289; 0.6045 0.6494 0.8721; 0.5662 0.9114 0.1722; 0.6712 0.9009 0.4178; 0.5611 0.8933 0.6817; 0.6753 0.9071 0.9359; 0.8778 0.1153 0.1297; 0.8634 0.1061 0.3781; 0.9157 0.1274 0.6235; 0.8550 0.1204 0.8683; 0.8188 0.3496 0.1705; 0.9277 0.3466 0.4209; 0.8183 0.3477 0.6769; 0.9285 0.3468 0.9337; 0.9210 0.6369 0.1187; 0.8599 0.6095 0.3728; 0.8863 0.6082 0.6233; 0.8597 0.6026 0.8772; 0.8158 0.8493 0.1791; 0.9245 0.8463 0.4370; 0.8125 0.8439 0.6696; 0.9131 0.8446 0.9074"}}, "notes_on_the_results": {"doubts": ["In r²SCAN+rVV10 the band by the tetragonal structure falls into another phase, and has its top between two forms of that, so its top (37.0 meV per formula unit) isn't counted as this route's barrier, and nor are the other methods'.", "In r²SCAN+rVV10 the band with the layers changing roles passes through a structure 67 meV per formula unit below both polar states. The barrier that is given counts from the start, and the climb out of that structure is larger.", "In PET-MAD the free path passes through a structure 78 meV per formula unit below both polar states. The barrier that is given counts from the start, and the climb out of that structure is larger.", "On the free path HSE06 has only a point at the r²SCAN+rVV10 top, and is much lower there. Its own top may lie elsewhere on that path and be higher."]}, "run_times": ["tighter r²SCAN+rVV10 relaxations of the phases in our DFT code, 5 runs (96 atoms): 66 to 114 s each on 8 vCPUs (AMD EPYC 9755, Intel Xeon).", "one route's r²SCAN+rVV10 relaxations and elastic bands in our DFT code, with starts and steps from PET-MAD, 3 runs (96 atoms): 1,317 to 2,193 s each on 8 vCPUs (AMD EPYC 9755, Intel Xeon 6975P-C).", "a search for paths with PET-MAD, and its r²SCAN+rVV10 saddles in our DFT code, 2 runs (96 atoms): 1,231 to 2,140 s each on 16 vCPUs (AMD EPYC 9755, Intel Xeon 6975P-C).", "r²SCAN+rVV10 single points in our DFT code, with a search for lower electronic states and Bader charges (96 atoms): 3,462 s on 8 vCPUs (AMD EPYC 9755).", "the phases, bands and saddle relaxed again in r²SCAN, in our DFT code, with steps from PET-MAD (96 atoms): 2,657 s on 8 vCPUs (AMD EPYC 9755).", "tighter r²SCAN relaxations of the phases in our DFT code (96 atoms): 261 s on 8 vCPUs (AMD EPYC 9755).", "r²SCAN single points in our DFT code, with a search for lower electronic states (96 atoms): 1,018 s on 8 vCPUs (AMD EPYC 9755).", "the phases, bands and saddle relaxed again in PBEsol, in our DFT code, with steps from PET-MAD (96 atoms): 3,212 s on 8 vCPUs (AMD EPYC 9755).", "tighter PBEsol relaxations of the phases in our DFT code (96 atoms): 208 s on 8 vCPUs (AMD EPYC 9755).", "PBEsol single points in our DFT code, with a search for lower electronic states (96 atoms): 194 s on 8 vCPUs (AMD EPYC 9755).", "the phases, bands and saddle relaxed again in LDA, in our DFT code, with steps from PET-MAD (96 atoms): 2,221 s on 8 vCPUs (AMD EPYC 9755).", "tighter LDA relaxations of the phases in our DFT code (96 atoms): 175 s on 8 vCPUs (AMD EPYC 9755).", "LDA single points in our DFT code, with a search for lower electronic states (96 atoms): 238 s on 8 vCPUs (AMD EPYC 9755).", "HSE06 single points in our DFT code, with a search for lower electronic states, 2 runs (96 atoms): 75 to 76 s each on one H100.", "r²SCAN+rVV10 single points in our DFT code, with a search for lower electronic states and Berry phases (96 atoms): 3,522 s on 8 vCPUs (AMD EPYC 9755).", "r²SCAN single points in our DFT code, with a search for lower electronic states and Berry phases (96 atoms): 4,187 s on 8 vCPUs (AMD EPYC 9755).", "PBEsol single points in our DFT code, with a search for lower electronic states and Berry phases (96 atoms): 1,236 s on 8 vCPUs (Intel Xeon 6975P-C).", "LDA single points in our DFT code, with a search for lower electronic states and Berry phases (96 atoms): 899 s on 8 vCPUs (AMD EPYC 9755)."]}